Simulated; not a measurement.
{"formula": "SrAu4Zn", "space_group": "C2/m", "property": "Bader charges", "method": {"name": "r²SCAN, with Bader's analysis of the density", "program": "our DFT code", "known_error": "In our tests on over 100 crystals, our DFT code's and VASP's mean charges of an element differed by 0.01 e in the median, and by about 0.3 e at most, in perchlorates, where our DFT code's match a calculation with all the electrons."}, "notes": ["Sites are numbered by element in the order of the structure's list, and are given only where an element's atoms differ by 0.05 e or more.", "A Bader charge is not an oxidation state: in a salt it's usually smaller, and in an alloy it also counts how the atoms share the space.", "Our own script averages the atoms' charges, and gives any maximum of the density on a bond between two like atoms of a non-metal or metalloid to those atoms.", "Electrons between the atoms, as in an electride, count as an atom's unless the density has a maximum there.", "The values leave out spin–orbit coupling."], "values": {"mean_charges_e": {"Sr": 1.49, "Au": -0.49, "Zn": 0.47}, "charges_of_unlike_sites_e": {"Au1": -0.54, "Au2": -0.47, "Au3": -0.47}, "mean_basin_volumes_Å3": {"Sr": 18.9, "Au": 23.5, "Zn": 13.9}}, "structure": {"cell": {"a": 10.39, "b": 7.192, "c": 7.179, "beta": 108.8}, "sites": [["Sr", "4i", 0.1751, 0, 0.7836], ["Au", "4g", 0, 0.3028, 0], ["Au", "4i", 0.1548, 0, 0.2129], ["Au", "8j", 0.1148, 0.2957, 0.4371], ["Zn", "4i", 0.4049, 0, 0.2473]], "relaxed_in": "r²SCAN", "starting_structure": "a calculated one from the Alexandria database"}, "ground_state": {"method": "r²SCAN", "program": "our DFT code", "energy_above_hull_meV_per_atom": 52, "magnetic_order": "none"}, "run_times": {"this_property": ["Our DFT code, r²SCAN single point with Bader charges (12 atoms, 384 k-points): 24 s on 16 vCPUs (Intel Xeon)."]}}